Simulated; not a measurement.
{"formula": "Hf9W4As", "space_group": "P6_3/mmc", "property": "orbital make-up of the electronic states", "method": {"name": "r²SCAN, with Löwdin's projections of the states", "program": "our DFT code", "known_error": "In our tests on 61 crystals, our DFT code and VASP agreed within 0.05 eV on a centre and 1 point on a share nine times in ten, but another choice of orbitals often changes a share by 10 to 60% of itself, and typically moves a centre by 0.1 eV, or by 0.3 for an early metal's d and 0.7 for a metal's p."}, "notes": ["Our DFT code projects the states on free atoms' orbitals, made orthogonal by Löwdin's method, and our own script averages over energy, so counts and shares are approximate.", "A shell's centre is the mean energy of the middle 80% of its filled states, over all its element's atoms, and its marks are the means around their 10% and 90% points. Its count includes its share of the bonds, so a formally empty shell has one too.", "Energies are from the Fermi level, and states are counted down to −17 eV. A shell may have gaps between its marks, so its centre is a mean and needn't be a level. Weight in a distant band can pull a mark far out, and the centre too.", "Densities of states are of both spins, and are converged to about 5%, except beside narrow peaks and in dips. Those at the Fermi level are averaged over about 0.1 eV, so beside a steep edge they take in its tail.", "The rest of the states lies in shells that aren't named, such as most elements' outer s, or in no orbital, as between the atoms. Most metals' empty p shells aren't projected on, so their neighbours' counts and shares take in part of that weight.", "These states are calculated without spin–orbit coupling, which would split Hf 5d and W 5d."], "structure": {"cell": {"a": 8.685, "c": 8.671}, "sites": [["Hf", "6h", 0.5408, 0.0816, 0.25], ["Hf", "12k", 0.1948, 0.3896, 0.0468], ["W", "2a", 0, 0, 0], ["W", "6h", 0.8905, 0.781, 0.25], ["As", "2c", "1/3", "2/3", 0.25]], "relaxed_in": "r²SCAN", "starting_structure": "a calculated one from the Materials Project"}, "values": {"filled_shells": {"Hf 5d": {"electrons_per_atom": 3.0, "centre_eV": -1.87, "lower_mark_eV": -4.4, "upper_mark_eV": -0.5}, "W 5d": {"electrons_per_atom": 5.0, "centre_eV": -2.27, "lower_mark_eV": -4.2, "upper_mark_eV": -0.8}, "As 4s": {"electrons_per_atom": 1.5, "centre_eV": -12.4, "lower_mark_eV": -12.6, "upper_mark_eV": -8.5}, "As 4p": {"electrons_per_atom": 3.8, "centre_eV": -4.37, "lower_mark_eV": -5.9, "upper_mark_eV": -2.0}}, "states_at_the_fermi_level_per_eV_per_atom": 0.55, "mean_states_per_eV_per_atom_in_ranges_from_the_fermi_level": {"−1.5 to 0 eV": 0.98, "−0.3 to 0 eV": 0.41, "0 to 0.3 eV": 0.71, "0 to 1.5 eV": 0.83}, "shares_at_the_fermi_level_percent": {"Hf 5d": 62, "W 5d": 24, "As 4p": 1, "the rest": 14}, "states_at_the_fermi_level_per_eV_per_atom_of_its_element": {"Hf 5d": 0.53, "W 5d": 0.46, "As 4s": 0.01, "As 4p": 0.041}}, "ground_state": {"method": "r²SCAN", "program": "our DFT code", "energy_above_hull_meV_per_atom": 0, "magnetic_order": "none"}, "notes_on_the_results": {"notes": ["Within 1.5 eV of the Fermi level the density of states, per eV and atom and averaged over about 0.1 eV, is highest (1.78) at the lower end of that range. Within 1.5 eV of the Fermi level it is lowest (0.31) at −0.15 eV."]}, "run_times": {"this_property": ["Our DFT code, r²SCAN single point with density of states (28 atoms, 100 k-points, 648-point k-mesh for the density of states): 4.1 min on 16 vCPUs (AMD EPYC)."]}}